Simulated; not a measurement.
{"formula": "ZrCoSb", "space_group": "F-43m", "property": "sound speeds, the Debye temperature, and rough estimates of the thermal conductivity", "method": {"name": "Christoffel's equation for sound, starting from the crystal as relaxed in LAK", "program": "VASP 6.6.1", "run_in": "LAK", "by_quantity": ["Debye temperature, longitudinal speed of sound, transverse speed of sound: LAK, from the elastic constants"], "in_general": "The elastic constants, from strained cells in the ground state's own method, give the speeds and the Debye temperature. Cahill's model gives the conductivity of a glass, and Slack's formula a rough one for the crystal, with no scattering calculated and the anharmonicity guessed from Poisson's ratio. In our test on 51 measured crystals, with r²SCAN's elastic constants, Slack's was typically off by a factor of 2.6, either way. The ground state's own program gives the stresses. Our own scripts fit the elastic constants to them, and apply the published formulas."}, "values": {"longitudinal_sound_speed_of_a_polycrystal_in_km/s": 5.59, "shear_sound_speed_of_a_polycrystal_in_km/s": 3.26, "Debye_mean_of_the_sound_speeds_in_km/s": 3.6, "highest_sound_speed_in_any_direction_in_km/s": 5.97, "lowest_sound_speed_in_any_direction_in_km/s": 2.97, "acoustic_impedance_of_a_polycrystal_in_MRayl": 43.3, "Debye_temperature_from_the_elastic_constants_in_K": 398, "least_lattice_thermal_conductivity_at_300_K_by_Cahill's_model_in_W/(m_K)": 0.84, "lattice_thermal_conductivity_at_300_K_by_Slack's_formula_in_W/(m_K)": 37.1}, "structure": {"cell": {"a": 6.155}, "sites": [["Zr", "4a", 0, 0, 0], ["Co", "4c", 0.25, 0.25, 0.25], ["Sb", "4b", 0.5, 0.5, 0.5]], "relaxed_in": "LAK", "starting_structure": "a calculated one from the Open Quantum Materials Database"}, "notes_on_the_results": {"notes": ["Sound, from the elastic constants by VASP's LAK: in a polycrystal 5.59 km/s lengthwise and 3.26 in shear, from a bulk modulus of 132 GPa, a shear modulus of 82.2 GPa and a density of 7.74 g/cm³. Its acoustic impedance is 43.3 MRayl.", "The three waves' speeds in km/s are 5.97, 2.97 and 2.97 along a. Over all directions they range from 2.97 to 5.97.", "Debye temperature: 398 K, from a mean speed of 3.60 km/s, which is over the single crystal's directions and weights the slowest waves most.", "Cahill's model gives 0.84 W/(m K) at 300 K for the conductivity that its lattice would have as a glass, which is roughly the least that it could have.", "Slack's formula gives 37 W/(m K) at 300 K, for 3 atoms in the primitive cell and a Grüneisen parameter of 1.46, which is only guessed from Poisson's ratio, 0.24. No scattering of phonons was calculated."]}, "run_times": {"this_calculation": ["The learned potential PET-OMat, finite-difference Hessian to precondition DFT's relaxation, 2 runs (3 atoms): 7 to 8 s each on 4 vCPUs (Intel Xeon).", "VASP, LAK relaxation in a fixed cell for the elastic constants, 2 runs (3 atoms, 7×7×7 k-mesh, 3 steps): 3.9 to 4.2 min each on 4 vCPUs (AMD EPYC).", "Together these used 33 vCPU-minutes."]}}